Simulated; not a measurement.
{"formula": "Se2F", "space_group": "P1", "property": "refractive index and optical absorption", "method": {"name": "r²SCAN+rVV10 by independent particles, moved to HSE06's gap, without excitons, local fields, phonons or spin–orbit coupling", "program": "dft", "known_error": "In our tests on 54 crystals with direct gaps over 1.2 eV, it missed the refractive index measured below the gap by 3% on average, while Abbe numbers were about a quarter too high, and absorption near the edge was often only half the measured."}, "notes": ["Local fields would lower the index and the absorption most for light polarised perpendicular to its chains.", "The onsets share the error of HSE06's gap. In our tests on 150 semiconductors to which it gave 1 to 4 eV, HSE06 missed the measured gap by 0.3 eV on average, and was up to about 1 eV too narrow in ionic ones.", "Coordinates of k are in the reciprocal axes of the conventional cell.", "The remaining notes are on the crystal's structure and ground state.", "The gap in r²SCAN+rVV10 is typically 20 to 30% too narrow, by our tests."], "caution": "The crystal's structure or ground state is in some doubt; see the notes after the results.", "values": {"refractive_index_at_long_wavelengths": 2.66, "electronic_permittivity": 7.26, "refractive_index_at_589_nm": 3.31, "refractive_index_at_589_nm_by_polarisation": {"at 30° from c": 2.38, "nearly perpendicular to the bc plane": 2.88, "at 53° from b": 4.66}, "birefringence_at_long_wavelengths": 0.971, "birefringence_at_589_nm": 2.289, "abbe_number": null, "onset_of_direct_absorption_at_1_per_μm_eV": 1.88, "onset_above_band_gap_eV": 0.03, "onset_of_direct_absorption_at_10_per_μm_eV": 2.2, "direct_absorption_at_589_nm_per_μm": 7.9, "efficiency_of_an_ideal_solar_cell_0.5_μm_thick_by_direct_absorption_percent": 24.6}, "structure": {"cell": {"a": 4.724, "b": 6.203, "c": 5.587, "alpha": 113.95, "beta": 113.12, "gamma": 93.83}, "sites": [["Se", "1a", 0, 0, 0], ["Se", "1a", 0.1832, 0.653, 0.7511], ["Se", "1a", 0.7078, 0.4829, 0.326], ["Se", "1a", 0.464, 0.2284, 0.4614], ["F", "1a", 0.1498, 0.1831, 0.8524], ["F", "1a", 0.8981, 0.8356, 0.1921]], "relaxed_in": "r²SCAN+rVV10", "starting_structure": "a calculated one from the Alexandria database"}, "ground_state": {"method": "r²SCAN+rVV10", "program": "dft", "energy_above_hull_meV_per_atom": 96, "magnetic_order": "none"}, "notes_on_the_results": {"notes": ["Every transition is moved up by 0.59 eV, which makes the least direct gap 1.88 eV, as in HSE06. The band gap in HSE06 is 1.85 eV, and without phonons nothing is absorbed between the two.", "The transition across r²SCAN+rVV10's least direct gap, at the zone-boundary point k = (0, 0.5, −0.5), is allowed: its Kane energy 2|p|²/m is 2.70 eV, as a mean over polarisations.", "Some polarisation reaches 1 per μm at 1.88 eV, and at 2.53 eV all of them do, a spread of 0.65 eV. The first polarisation lies at 46° from b and the last at 28° from c, 84° apart.", "Up to 9 eV, the mean ε₂, smoothed by 0.1 eV, has 5 peaks, of which the lowest in energy and the most prominent are 7.4 at 2.4 eV, 7.9 at 3.6 eV, 6.4 at 6.0 eV and 4.9 at 8.4 eV.", "Light of 589 nm lies above the direct gap, so the index there is the real part of a complex one, which we haven't tested and which can change fast with the wavelength. The mean index doesn't rise from 656 nm to 486, where it is 3.31 and 3.02, so it has no Abbe number.", "The mean indices, the absorption, its onsets and the efficiency are from n and k averaged over the three principal polarisations, whose permittivities are the eigenvalues of the complex tensor. The electronic permittivity is the mean of those eigenvalues in the static limit, and so needn't be the mean index squared. At 589 nm the three polarisations have indices of 2.38, 2.88 and 4.66, and coefficients 4πk/λ of 0.24, 0.61 and 23 per μm. The onsets that are given for single polarisations are for linear ones, which needn't be these. Where the polarisations differ much, a real film or powder can be far from their mean, depending on its grains' size and orientation.", "Sunlight (AM1.5G) offers 18.4 mA/cm² above the band gap of 1.85 eV, of which a film 500 nm thick on a mirror, with no reflection at its front, absorbs 17.3. With only the radiative loss of a perfect absorber with that gap, a film's efficiency would be 24.6%.", "The remaining notes are on the crystal's structure and ground state.", "The crystal's relaxation moved far from the starting structure."]}, "run_times": {"this_property": ["HSE06 single point with band energies (6 atoms, 150 k-points, bands at 9 k-points): 33 s on 16 vCPUs (AMD EPYC).", "r²SCAN+rVV10 single point with independent-particle optics (6 atoms, 144 k-points, 72-point k-mesh for the optics, 65 bands, k·p interpolation between the k-points): 37 s on 4 vCPUs (AMD EPYC).", "r²SCAN+rVV10 single point with independent-particle optics (6 atoms, 144 k-points, 1 k-point for the optics, 10 empty bands): 35 s on 4 vCPUs (AMD EPYC).", "Together these used 14 vCPU-minutes."]}}